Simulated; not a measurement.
{"formula": "Rb3PaU3Te8", "space_group": "R-3m", "property": "effective masses", "method": {"name": "r²SCAN+rVV10 without spin–orbit coupling or phonons, as the bare bands' conductivity masses, averaged over each edge's carriers at 300 K", "program": "The DFT code and BoltzTraP2 26.3.1"}, "notes": ["A carrier's mass is the harmonic mean over directions.", "The distance to the next band is the least at one k-point, among the states within 0.1 eV of the edge.", "The masses are averaged over magnetic domains.", "A density-of-states mass is that of one band with both spins which would hold as many carriers.", "The moments are held in their order, which a real crystal may have lost at 300 K. Another order, even of nearly the same energy, can halve or double a heavy mass.", "In reality an actinide's 5f bands are much changed by spin–orbit coupling and by correlation, which are left out, so the figures for any edge that is made of them are only a rough guide.", "The remaining notes are on the crystal's structure and ground state.", "Few compounds of Pa have been made, so a missing competing phase is likelier than usual.", "A partly filled 5f shell has several states in r²SCAN, and a calculation can end in one that is up to 0.1 eV per atom above the lowest, with another gap and another ranking of the magnetic orders.", "The ground state's moments on protactinium and uranium are the spins alone, without the orbital moments that spin–orbit coupling brings. The real moments on protactinium and uranium, and their order, may be quite different, or they may vanish.", "r²SCAN+rVV10 can choose the wrong magnetic order, or give one to a crystal that really has none."], "caution": "Some of these results are doubtful; see the notes after them.", "structure": {"cell": {"a": 9.101, "c": 25.687}, "sites": [["Rb", "9d", 0.5, 0, 0.5], ["Pa", "3a", 0, 0, 0], ["U", "9e", 0.5, 0, 0], ["Te", "6c", 0, 0, 0.2641], ["Te", "18h", 0.1641, 0.8359, 0.0679]], "relaxed_in": "r²SCAN+rVV10", "starting_structure": "a calculated one from the Alexandria database"}, "values": {"electron_mass_mₑ": 4.0, "electron_masses_by_direction_mₑ": {"in the ab plane": 3.0, "along c": 12}, "electron_density_of_states_mass_mₑ": 2.7, "effective_density_of_conduction_states_at_300_K_per_cm3": 1.1e+20, "conduction_bottom_at": "Γ", "distance_to_the_next_conduction_band_of_its_spin_eV": 0.05, "distance_to_the_conduction_bottom_of_the_other_spin_eV": 0.03, "hole_mass_mₑ": 1.1, "hole_masses_by_direction_mₑ": {"in the ab plane": 0.76, "along c": 27}, "hole_density_of_states_mass_mₑ": 1.4, "effective_density_of_valence_states_at_300_K_per_cm3": 4.3e+19, "valence_top_at": "Γ", "distance_to_the_next_valence_band_of_its_spin_eV": 0.11, "distance_to_the_valence_top_of_the_other_spin_eV": 0.23}, "ground_state": {"method": "r²SCAN+rVV10", "program": "dft", "energy_above_hull_meV_per_atom": 14, "magnetic_order": "ferrimagnetic", "kind_of_order_is_decided_in_this_method": false}, "notes_on_the_results": {"notes": ["The gap of these bands, 0.33 eV, is well under HSE06's, 1.07, so their edges may be other states than the real ones, or have other shapes.", "The remaining notes are on the crystal's structure and ground state.", "The magnetic order is undecided, since the lowest states are too close to rank with confidence.", "Spin–orbit coupling, which is left out, splits the 5f bands of protactinium and uranium, and may change the band gap markedly.", "In r²SCAN+rVV10, a gap as narrow as this crystal's is often half the real one, or less."], "on_the_method": {"known_error": "We have no test on magnets or on bands as narrow as its electrons', whose masses depend strongly on the functional, and whose real carriers often hop as small polarons."}}, "run_times": {"this_property": ["r²SCAN+rVV10 single point with band energies, 6 runs (15 atoms, 196 k-points, spin-polarised): from 4.1 min (bands at 262 k-points) to 12 min (bands at 320 k-points) on 16 vCPUs, summing to 50 min.", "BoltzTraP2, band interpolation and Boltzmann transport (15 atoms, 19 bands, 833 irreducible k-points): 26 s on 4 vCPUs (Intel Xeon).", "Together these used 13 vCPU-hours."]}}